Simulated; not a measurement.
{"formula": "Hf3NbRu2", "space_group": "P4/mmm", "property": "Mössbauer parameters", "of": {"nucleus": "99Ru"}, "method": {"name": "r²SCAN", "program": "dft", "known_error": "In our tests its isomer shifts missed 11 measured ones by 0.06 mm/s on average, of a range of 1.9."}, "notes": ["The parameters are for atoms at rest. Velocities are for the γ ray of 89.4 keV. The coupling is eQVzz, for the excited level's tabulated quadrupole moment Q of +231 mb (Stone, IAEA, INDC(NDS)-0833, 2021).", "The isomer shift is against Ru metal, from the density at the nucleus by a straight line that is fitted to the measured shifts of 11 sites. Four of those are complex ions, which we calculated in salts of our own choice. We haven't compared this nucleus's calculated couplings with measured ones.", "Spin–orbit coupling is left out, which can move the gradients at and beside Hf. In our tests it moved some heavy elements' by next to nothing, and Bi's in Bi₂Se₃ by over half."], "caution": "Some of these results are doubtful; see the notes after them.", "structure": {"cell": {"a": 3.229, "c": 10.287}, "sites": [["Hf", "1a", 0, 0, 0], ["Hf", "2g", 0, 0, 0.314], ["Nb", "1d", 0.5, 0.5, 0.5], ["Ru", "2h", 0.5, 0.5, 0.157]], "relaxed_in": "r²SCAN", "starting_structure": "a calculated one from the Alexandria database"}, "values": {"sites": {"Ru": {"isomer_shift_mm_per_s": -0.08, "quadrupole_coupling_mm_per_s": -0.09, "Vzz_1e21_V_per_m2": -1.22, "asymmetry": 0, "Vzz_axis": "along c"}}}, "ground_state": {"method": "r²SCAN", "program": "dft", "energy_above_hull_meV_per_atom": 39, "magnetic_order": "none"}, "notes_on_the_results": {"notes": ["At Ru, a coarser mesh of k-points changes the quadrupole coupling by 0.01 mm/s.", "By Löwdin's projections, Ru's d orbitals hold 7.41 electrons, and dxy + dx²−y² − (dxz + dyz)/2 − dz² is −0.01, with z along the axis of Vzz. These counts move charge from anions to cations, so they compare only between sites with like neighbours, and to about 0.03 electron. A positive imbalance makes Vzz more positive, but uneven p orbitals, which aren't counted, often outweigh it."]}, "run_times": {"this_property": ["r²SCAN single point with electric field gradients (6 atoms, 3,610 k-points): 17 s on 16 vCPUs (AMD EPYC).", "r²SCAN single point with electric field gradients (6 atoms, 1,800 k-points): 27 s on 4 vCPUs (AMD EPYC).", "r²SCAN single point (6 atoms, 864 k-points): 22 s on 4 vCPUs (AMD EPYC).", "Together these used 7.8 vCPU-minutes."]}}